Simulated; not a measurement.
{"step": "CH* + O* → OH* + C*", "face": "Ru(10-15)", "about": "Part of a network of reactions for the thermal atomic layer deposition of Ru on itself. The slab was cut from the crystal at rev-vdW-DF2's lattice (a = 2.711, c = 4.276 Å), and is 7.2 Å thick, with its lowest 50% of atoms held. It has narrow (0001) terraces, between steps of both close-packed sorts. In rev-vdW-DF2's tests of this slab with Cl, CO and an adatom, a finer k-mesh than the energies' moved an energy of adsorption by up to 0.01 eV (0.6%), a wider cell (where the site was the same) by 0.01 eV (0.6%), and more held layers by 0.13 eV (7.0%), where the percentages are of those energies' mean size.", "method": "Plane-wave PAW DFT in our DFT code. rev-vdW-DF2 made the structures and vibrations, from starts that learned potentials proposed, and r²SCAN+rVV10, optB88-vdW and RPBE are single points on those structures. optB88-vdW is close kin to rev-vdW-DF2, so their agreement shows little, and RPBE has no dispersion, so it binds large fragments too weakly. A star marks what is adsorbed. Each fragment is alone in its cell on a clean face, where a film that grows is crowded and rough. Energies are electronic, with no zero-point energy unless they say so. The slab is Ru80, with its lowest 40 atoms held, in a cell of 1.35 nm² by 22.5 Å, with a dipole correction. Its k-mesh is 2×2 shifted for structures and 3×3 for energies, which are extrapolated from a Gaussian smearing of 0.2 eV. Each energy had a search for lower electronic states. rev-vdW-DF2's also tested for a magnet, and the other methods have spin only where it found one. Wavenumbers are with the slab held still, so by the reduced mass the stretch of a bond to one of its atoms is too low, by up to about half where that atom is much the lighter. Reactants and products are each at their lowest found, and apart, from runs that aren't among those timed here. Atoms count as bonded within 1.22 times the sum of their covalent radii plus 0.1 Å, and hollows of different stacking aren't told apart.", "search": "The learned potential PET-MAD began 18 scans and 40 guesses with the bonds half made, and refined the lowest, which it also tried at 24 other places. Another learned potential climbed from 32 copies of the lowest tops. DFT tried 1 of the lowest paths, and a lower one may exist. Moves between sites and conformers are taken to be faster than the step. One calculator jumped between all these structures, which is the likely cause of any warning on its trajectory's energy.", "known_errors": ["Against 15 barriers of small molecules on Ru, Rh, Ir and NiAl, derived from measurements (three are those of functionals that match molecular beams, one of them RPBE), the mean absolute error was 0.41 eV (46% of the mean size) in rev-vdW-DF2, 0.50 (55%) in r²SCAN+rVV10, 0.35 (39%) in optB88-vdW and 0.16 (18%) in RPBE. On average rev-vdW-DF2 put the 7 from the gas 0.56 eV (77%) too low, the 5 splittings on the surface 0.29 eV (31%) too low and the 3 recombinations 0.28 eV (22%) too high. In rev-vdW-DF2, 29 differences between them of over 0.2 eV (0.87 on average) were 58% off, and 86% had the right sign. So rev-vdW-DF2 missed our pass mark (0.2 eV and 25%, with differences under 50% off and 85% right in sign). RPBE met it. Trends between faces are barely tested. No measured case had a halogen, a precursor or a large ligand, or was on Mo or a silicide.", "A random 162 steps were searched again on PET-MAD alone, about three times as hard and from another seed. In rev-vdW-DF2 its top was over 0.1 eV lower (about 14% of a typical barrier) in 24, and that much higher in 11. Only 10 of the lower ones were converged saddles that lead to the products, and those were at most 0.5 eV lower.", "As a test of the program alone, VASP made r²SCAN+rVV10 single points on the same structures for 1099 steps of smaller fragments without spin. Its barriers differed from our DFT code's by a mean 0.004 eV (0.6% of their mean size), and by at most 0.03."], "outcome": "The top is a saddle that was converged on DFT's forces, with a negative curvature along its mode. DFT relaxations from its two sides gave the structures before and after it. Those could stop at 0.05 eV/Å, so either may be a shelf and no true minimum.", "top_above_the_reactants_eV": {"rev-vdW-DF2": 1.18, "r²SCAN+rVV10": 1.22, "optB88-vdW": 1.19, "RPBE": 1.25, "range": "0.07 eV, 6% of their mean size (0.04 eV without RPBE)"}, "reaction_energy_eV": {"rev-vdW-DF2": 0.38, "r²SCAN+rVV10": 0.36, "optB88-vdW": 0.4, "RPBE": 0.34, "range": "0.06 eV, 16% of their mean size (0.04 eV without RPBE)", "signs": "agree"}, "rates": {"about": "By transition-state theory, at kT/h over the highest in free energy of the top and the two sides, with no tunnelling, diffusion or count of equivalent paths. Where two fragments meet, a constant is per site, and is to be multiplied by both coverages. The adsorbate's atoms vibrate harmonically on a rigid slab, with imaginary modes and those under 50 cm⁻¹ raised to that, which understates the entropy of what is loosely bound.", "°C": [200, 300, 400], "forward": {"rev-vdW-DF2_zero_point_change_to_the_top_eV": -0.11, "rev-vdW-DF2_prefactor_over_the_top_at_300_°C_per_s": "5.2e+12", "log10_rate_constant_per_s": {"rev-vdW-DF2": [1.3, 3.3, 4.7], "r²SCAN+rVV10": [0.8, 2.9, 4.4], "optB88-vdW": [1.2, 3.2, 4.7], "RPBE": [0.5, 2.7, 4.2], "range": [0.8, 0.6, 0.5], "range_without_RPBE": [0.5, 0.4, 0.3]}}, "backward": {"rev-vdW-DF2_zero_point_change_to_the_top_eV": -0.12, "rev-vdW-DF2_prefactor_over_the_top_at_300_°C_per_s": "1.8e+12", "log10_rate_constant_per_s": {"rev-vdW-DF2": [5.1, 6.4, 7.3], "r²SCAN+rVV10": [4.5, 5.8, 6.8], "optB88-vdW": [5.2, 6.5, 7.3], "RPBE": [4.0, 5.4, 6.4], "range": [1.2, 1.1, 0.9], "range_without_RPBE": [0.7, 0.7, 0.5]}}}, "in_rev-vdW-DF2": {"apart": {"CH*": "C to 4 Ru", "O*": "O to 2 Ru", "C*": "C to 5 Ru", "OH*": "O to 2 Ru"}, "along_the_path": {"before": {"eV_against_the_top_on_the_structures_mesh": -0.69, "parting_C1–H2_Å": 1.1, "forming_H2–O3_Å": 2.48, "bonded": "C to 3 Ru; O to 2 Ru"}, "top": {"eV_against_the_top_on_the_structures_mesh": 0.0, "parting_C1–H2_Å": 1.32, "forming_H2–O3_Å": 1.26, "bonded": "C to 3 Ru; O to 2 Ru"}, "after": {"eV_against_the_top_on_the_structures_mesh": -0.44, "parting_C1–H2_Å": 2.58, "forming_H2–O3_Å": 0.98, "bonded": "C to 3 Ru; O to 2 Ru"}}, "at_the_top": {"bonds_to_the_slab_Å": {"C1–Ru(s)": [1.92, 2.0, 2.0], "O3–Ru(s)": [2.01, 2.01]}, "own_bonds_Å": {"C1–H2": 1.32, "H2–O3": 1.26}, "bader_charge_e": -1.19, "bader_charges_e": {"C1": -0.7, "H2": 0.41, "O3": -0.89}, "work_function_eV": {"clean": 4.87, "with_it": 5.04}, "d_band_centre_of_the_bonded_atoms_when_clean_eV": -1.45, "largest_move_of_a_slab_atom_Å": 0.14, "wavenumbers_cm-1": "1424i 263 327 413 488 527 701 964 1280", "structure_Å": "C1 0.00 0.00 -0.13; H2 0.86 0.09 0.87; O3 2.06 0.22 1.21; Ru(s) 0.37 1.45 -1.46; Ru(s) 0.67 -1.34 -1.46; Ru(s) -1.83 -0.20 -0.66; Ru(s) 2.69 1.63 -0.08; Ru(s) 2.97 -1.01 -0.08"}}, "run_times": ["a search for a fragment's poses with the learned potential PET-MAD (82 atoms): 217 s on 16 vCPUs (Intel Xeon).", "a search for a step's saddles with the learned potential PET-MAD (83 atoms): 1,701 s on 16 vCPUs (AMD EPYC).", "rev-vdW-DF2 search for a saddle and its ends in our DFT code, with the learned potential PET-MAD choosing the steps (83 atoms): 494 s on 16 vCPUs (AMD EPYC).", "rev-vdW-DF2 relaxation of a slab in our DFT code (80 atoms): 45 s on 16 vCPUs (AMD EPYC).", "rev-vdW-DF2 single point on a slab in our DFT code, with a search for lower electronic states, 3 runs (80 to 83 atoms): 29 to 994 s each on 16 vCPUs (AMD EPYC, Intel Xeon).", "r²SCAN+rVV10 single point on a slab in our DFT code, with a search for lower electronic states, 2 runs (80 to 83 atoms): 156 to 229 s each on 16 vCPUs (AMD EPYC).", "optB88-vdW single point on a slab in our DFT code, with a search for lower electronic states, 2 runs (80 to 83 atoms): 54 to 76 s each on 16 vCPUs (AMD EPYC).", "RPBE single point on a slab in our DFT code, with a search for lower electronic states, 2 runs (80 to 83 atoms): 37 to 45 s each on 16 vCPUs (AMD EPYC).", "searches for saddles and their ends with a learned potential, and not DFT (83 atoms): 15 s on one shared H100.", "rev-vdW-DF2 force constants of an adsorbate by finite differences in our DFT code (83 atoms): 863 s on 16 vCPUs (Intel Xeon)."]}